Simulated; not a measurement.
{"material": "amorphous SiO₂/largely crystalline HfO₂ with an oxide layer of 75% P and 25% Li", "family": "dipole layers between amorphous silica and largely crystalline hafnia", "design": {"dopant": "Li", "codopant": "P", "share": 75}, "added_cations_1e14_per_cm2": {"Li": 1.81, "P": 5.44}, "method": "Learned potentials made this structure. NEP89 quenched the two films, and PET-MAD relaxed them, and then, with every mass set to 25 u, melted the middle of the stack at 5000 K, held it at 3200 K for 4.5 ps, cooled it to 1400 K in 9 ps and then to 100 K, and relaxed it. r²SCAN at 500 eV (PAW, Γ point, dipole correction) then relaxed it for up to 12 steps, towards 0.12 eV/Å. Atoms tagged 0 stayed where the potentials put them, and those tagged 2 moved as one body. The undoped stacks' and crystalline oxides' values were calculated beforehand in the DFT code, with the same PAW files. A threshold shift is the vacuum step of a blank, which is the same stack with a layer of HfO₂, less this stack's. In trials with P alone, no chain of bonds joined the silica to the hafnia in 3 of 16 cells. The shift of such a cell is that of two separate faces with the oxide between them, and not of a bonded gate stack.", "check_against_measurements": "This method missed its check: for six elements, differences between mean shifts were 0.32 V off, where 0.25 was allowed and predicting no change gives 0.44. That supports a large change's direction, and not its size. The other quantities are unchecked. No measured shift was compared for Li. No measured shift was compared for P.", "limits": "There is no silicon channel, gate metal or fixed charge, and the layer was put at the interface by hand. The potentials have no explicit long-range electrostatics. PET-MAD's energies favour large dipoles more than r²SCAN's do, so it probably exaggerates differences between layers. The slab's free faces can set its gap. The melt's height is fixed by an assumed volume for each oxide, which the added thickness mostly repeats.", "note": "This is one small glass. Its step scatters from glass to glass by 0.6 to 1.2 V, depending on the layer, so only the mean of many is a prediction. A state's shares are as the DFT code divides it among the atoms, and another division would give other shares.", "zero_of_the_shifts": "The blank only adds HfO₂ to HfO₂, which should shift nothing, yet its vacuum step lies 0.26 ± 0.05 V from that of the stack with no layer, for an unknown cause. So the zero of these shifts is unsure by about that much, and those from the blank were mostly more negative than the measured ones.", "threshold_shift_of_all_cells_V": {"mean": -0.681, "standard_error": 0.123, "cells": 127, "mean_from_the_stack_with_no_layer": -0.417}, "r2SCAN": {"vacuum_step_hafnia_less_silica_eV": 0.086, "slab_gap_eV": 4.258, "highest_filled_state_shares": {"O": 0.95, "Si": 0.0, "Hf": 0.05, "P": 0.0, "Li": 0.0}, "lowest_empty_state_shares": {"O": 0.7, "Si": 0.26, "Hf": 0.03, "P": 0.01, "Li": 0.01}, "threshold_shift_V": -1.482, "largest_force_left_eV_per_angstrom": 0.418, "dopants": {"Li": {"effective_coordination_number": 2.57, "oxygen_bond_angstrom": 1.885, "share_of_its_oxygens_on_Si": 0.0, "share_of_its_oxygens_on_Hf": 0.2}, "P": {"effective_coordination_number": 3.87, "oxygen_bond_angstrom": 1.538, "share_of_its_oxygens_on_Si": 0.22, "share_of_its_oxygens_on_Hf": 0.57}}, "Si_O_Si_bridges": 44, "oxygens_on_one_Si": 8, "O_O_bonds": 0}, "structure_from_the_learned_potentials": {"cell_angstrom": [10.5, 10.5, 30.0], "elements": "O O Si O Si O O O O O Si Si O O O O O O O Si O O Si O O O O O Si O O O O Si O Si O Si O O Si O O O Si O O O Si O Si Si Si Si Si O O O O O O O O O Si Si Si Si O Si O Si O O O Hf O O O O O O O Hf Hf O O O O O Hf Hf O O O O O O Hf Hf O O Hf O Hf O O Hf Hf O Hf Hf O O Hf O Hf O O Hf O O O O O O Hf O Hf O O Hf O O O Hf O Hf Hf O O Hf Hf O O P O O O O O P P P Li O O O Li O P O O P O O O O", "tags": "111011001000011111000100110010101011101010011011010000000011000001111111212212121112222111212211112111111221122112221222212122221122111211222112111111111111111111111111", "positions_angstrom": [[10.467, 4.602, 18.37], [10.403, 3.957, 9.676], [1.601, 0.608, 9.524], [2.556, 7.418, 8.85], [10.284, 2.551, 10.521], [4.035, 10.072, 14.662], [2.048, 0.667, 8.023], [3.734, 3.728, 6.089], [1.526, 9.561, 10.009], [0.396, 8.59, 7.805], [4.088, 7.032, 8.5], [5.14, 9.681, 6.97], [4.251, 5.845, 7.412], [0.692, 2.391, 11.864], [4.06, 1.123, 16.773], [3.008, 1.164, 12.877], [0.195, 7.286, 10.05], [0.845, 5.711, 12.023], [7.866, 5.01, 7.7], [4.957, 4.532, 6.774], [5.914, 10.472, 8.172], [8.031, 0.07, 9.686], [1.022, 4.642, 8.663], [4.654, 8.32, 7.71], [6.301, 2.066, 10.674], [6.181, 8.847, 10.186], [7.579, 8.41, 8.001], [7.849, 2.363, 8.44], [4.388, 0.446, 13.374], [9.134, 9.117, 5.928], [10.282, 8.369, 12.434], [1.551, 3.405, 7.751], [7.259, 4.316, 10.091], [1.189, 8.236, 9.153], [7.744, 8.937, 12.201], [10.385, 6.922, 11.582], [5.693, 7.293, 12.195], [7.139, 3.821, 8.52], [3.354, 6.204, 11.913], [9.204, 5.132, 5.557], [2.241, 5.122, 11.404], [6.347, 9.361, 5.895], [3.873, 10.435, 6.297], [2.142, 5.078, 9.771], [6.152, 8.793, 11.786], [7.524, 7.031, 5.814], [5.376, 4.648, 11.679], [0.154, 1.306, 9.564], [2.306, 0.413, 6.439], [2.64, 1.482, 10.394], [7.704, 5.474, 6.152], [7.001, 9.549, 8.995], [0.225, 5.644, 5.945], [2.143, 3.384, 6.209], [7.676, 8.526, 6.376], [5.615, 3.677, 7.991], [6.231, 4.824, 5.745], [2.024, 1.841, 5.706], [4.886, 6.521, 9.799], [8.771, 2.266, 10.949], [0.423, 7.21, 5.489], [0.58, 5.734, 7.539], [1.295, 9.807, 5.774], [1.266, 4.502, 5.38], [0.193, 8.676, 6.214], [4.901, 6.155, 11.367], [6.542, 3.564, 11.372], [7.704, 1.628, 9.909], [8.821, 6.634, 12.137], [3.354, 10.32, 16.125], [2.809, 3.704, 11.918], [2.315, 2.17, 11.831], [9.192, 6.883, 22.785], [0.31, 3.975, 15.979], [7.443, 9.635, 24.558], [5.695, 8.346, 24.179], [10.417, 8.442, 17.05], [2.197, 4.363, 22.595], [5.534, 4.595, 16.361], [3.947, 1.953, 24.617], [6.994, 4.893, 18.656], [3.54, 8.975, 17.015], [4.137, 5.301, 20.871], [9.199, 3.104, 24.183], [0.444, 0.519, 23.084], [5.701, 4.354, 22.598], [0.448, 1.953, 24.612], [4.02, 0.468, 20.966], [0.425, 0.412, 20.983], [7.082, 1.132, 17.833], [9.193, 8.347, 24.177], [0.411, 6.956, 18.171], [3.94, 9.637, 24.553], [7.444, 7.195, 24.605], [2.544, 3.045, 19.841], [0.383, 5.595, 20.96], [2.237, 6.216, 18.991], [6.364, 8.052, 19.902], [7.444, 5.764, 23.079], [6.683, 3.21, 17.327], [5.126, 3.021, 18.74], [2.196, 0.607, 18.68], [5.691, 9.732, 20.6], [9.21, 0.18, 18.851], [2.219, 10.088, 20.384], [3.942, 7.197, 24.605], [3.944, 4.392, 24.551], [2.23, 4.789, 20.474], [0.542, 10.275, 17.491], [0.44, 9.638, 24.549], [3.943, 5.766, 23.079], [7.261, 7.08, 18.454], [7.644, 3.007, 20.434], [7.449, 1.951, 24.62], [3.945, 0.519, 23.091], [0.446, 4.394, 24.546], [3.481, 7.699, 18.477], [5.698, 9.605, 22.6], [2.195, 6.885, 22.781], [5.699, 3.101, 24.185], [2.197, 1.633, 22.797], [7.32, 0.372, 20.957], [5.694, 6.879, 22.788], [3.849, 8.704, 20.08], [2.192, 9.609, 22.595], [9.197, 4.358, 22.595], [2.198, 3.105, 24.181], [5.698, 1.63, 22.804], [3.215, 2.372, 18.117], [10.18, 3.001, 20.376], [9.195, 1.633, 22.799], [7.446, 0.516, 23.092], [1.412, 8.685, 19.022], [9.116, 6.666, 19.048], [9.075, 0.186, 16.487], [2.194, 8.349, 24.174], [7.49, 9.142, 17.774], [5.996, 4.218, 20.381], [0.444, 5.768, 23.073], [7.449, 4.391, 24.553], [9.189, 9.608, 22.598], [9.126, 1.406, 20.522], [9.152, 4.695, 20.282], [0.445, 7.198, 24.601], [5.059, 6.638, 17.774], [8.792, 8.04, 12.937], [7.027, 6.633, 16.441], [7.738, 0.902, 13.714], [8.617, 8.143, 14.387], [2.285, 4.786, 14.604], [0.433, 2.136, 17.66], [6.865, 2.083, 13.935], [8.123, 0.023, 17.686], [1.742, 4.746, 15.978], [8.484, 10.068, 14.815], [5.171, 9.929, 12.361], [6.889, 2.648, 15.335], [7.128, 3.262, 12.886], [3.454, 6.111, 14.099], [1.746, 0.046, 15.976], [5.573, 6.129, 16.312], [5.351, 1.733, 13.624], [8.726, 3.296, 17.224], [10.228, 3.436, 17.366], [1.406, 6.142, 16.527], [4.747, 6.688, 15.216], [2.597, 3.924, 16.975], [7.395, 5.583, 21.005]]}, "structure_after_r2SCAN": {"cell_angstrom": [10.5, 10.5, 30.0], "elements": "O O Si O Si O O O O O Si Si O O O O O O O Si O O Si O O O O O Si O O O O Si O Si O Si O O Si O O O Si O O O Si O Si Si Si Si Si O O O O O O O O O Si Si Si Si O Si O Si O O O Hf O O O O O O O Hf Hf O O O O O Hf Hf O O O O O O Hf Hf O O Hf O Hf O O Hf Hf O Hf Hf O O Hf O Hf O O Hf O O O O O O Hf O Hf O O Hf O O O Hf O Hf Hf O O Hf Hf O O P O O O O O P P P Li O O O Li O P O O P O O O O", "tags": "111011001000011111000100110010101011101010011011010000000011000001111111212212121112222111212211112111111221122112221222212122221122111211222112111111111111111111111111", "positions_angstrom": [[10.41, 5.452, 18.052], [10.396, 3.951, 9.661], [1.629, 0.613, 9.536], [2.556, 7.418, 8.85], [10.304, 2.553, 10.522], [4.312, 10.484, 14.885], [2.048, 0.667, 8.023], [3.734, 3.728, 6.089], [1.555, 9.56, 10.002], [0.396, 8.59, 7.805], [4.088, 7.032, 8.5], [5.14, 9.681, 6.97], [4.251, 5.845, 7.412], [0.712, 2.399, 11.863], [4.114, 1.772, 16.84], [3.041, 1.212, 12.908], [0.168, 7.31, 10.032], [0.813, 5.736, 11.974], [7.866, 5.01, 7.7], [4.957, 4.532, 6.774], [5.914, 10.472, 8.172], [8.035, 0.077, 9.67], [1.022, 4.642, 8.663], [4.654, 8.32, 7.71], [6.319, 2.113, 10.668], [6.175, 8.909, 10.221], [7.579, 8.41, 8.001], [7.849, 2.363, 8.44], [4.473, 0.611, 13.428], [9.134, 9.117, 5.928], [10.289, 8.444, 12.373], [1.551, 3.405, 7.751], [7.28, 4.352, 10.07], [1.189, 8.236, 9.153], [7.728, 8.998, 12.226], [10.367, 6.965, 11.575], [5.652, 7.349, 12.206], [7.139, 3.821, 8.52], [3.345, 6.284, 11.812], [9.204, 5.132, 5.557], [2.234, 5.161, 11.416], [6.347, 9.361, 5.895], [3.873, 10.435, 6.297], [2.139, 5.07, 9.772], [6.131, 8.86, 11.828], [7.524, 7.031, 5.814], [5.376, 4.692, 11.643], [0.182, 1.305, 9.57], [2.306, 0.413, 6.439], [2.66, 1.494, 10.412], [7.704, 5.474, 6.152], [7.001, 9.549, 8.995], [0.225, 5.644, 5.945], [2.143, 3.384, 6.209], [7.676, 8.526, 6.376], [5.615, 3.677, 7.991], [6.231, 4.824, 5.745], [2.024, 1.841, 5.706], [4.942, 6.56, 9.772], [8.796, 2.255, 10.943], [0.423, 7.21, 5.489], [0.58, 5.734, 7.539], [1.295, 9.807, 5.774], [1.266, 4.502, 5.38], [0.193, 8.676, 6.214], [4.903, 6.2, 11.341], [6.561, 3.621, 11.351], [7.716, 1.636, 9.915], [8.819, 6.708, 12.172], [3.552, 10.859, 16.289], [2.801, 3.747, 11.947], [2.338, 2.199, 11.85], [8.984, 7.774, 22.545], [0.323, 4.801, 15.687], [7.234, 10.527, 24.318], [5.487, 9.238, 23.939], [10.395, 9.154, 16.72], [1.989, 5.255, 22.355], [5.81, 5.251, 16.055], [3.738, 2.844, 24.377], [7.233, 5.454, 18.478], [3.78, 9.618, 17.327], [3.963, 6.3, 20.602], [8.991, 3.996, 23.943], [0.236, 1.411, 22.844], [5.492, 5.246, 22.358], [0.24, 2.845, 24.372], [3.834, 1.35, 20.691], [0.239, 1.332, 20.794], [7.115, 1.822, 17.84], [8.985, 9.239, 23.937], [0.382, 7.75, 17.94], [3.732, 10.529, 24.313], [7.236, 8.087, 24.365], [2.525, 3.913, 19.615], [0.218, 6.369, 20.713], [2.171, 7.107, 18.832], [5.8, 8.858, 19.44], [7.236, 6.656, 22.839], [6.726, 3.832, 17.169], [5.102, 3.849, 18.499], [2.064, 1.387, 18.527], [5.386, 10.608, 20.372], [9.242, 0.895, 18.734], [1.976, 10.845, 20.205], [3.733, 8.089, 24.365], [3.736, 5.284, 24.31], [2.081, 5.636, 20.248], [0.516, 10.941, 17.315], [0.232, 10.53, 24.309], [3.735, 6.658, 22.839], [7.194, 7.794, 18.409], [7.37, 3.819, 20.516], [7.24, 2.842, 24.38], [3.737, 1.411, 22.851], [0.238, 5.285, 24.306], [3.799, 8.265, 18.733], [5.49, 10.497, 22.36], [1.987, 7.777, 22.541], [5.491, 3.993, 23.945], [1.989, 2.525, 22.556], [7.087, 1.139, 20.698], [5.486, 7.771, 22.548], [3.523, 9.437, 20.295], [1.984, 10.501, 22.355], [8.988, 5.25, 22.355], [1.989, 3.996, 23.941], [5.489, 2.522, 22.563], [3.004, 3.127, 17.886], [9.837, 3.777, 19.855], [8.987, 2.525, 22.559], [7.238, 1.408, 22.852], [1.072, 9.561, 18.892], [9.079, 7.486, 18.881], [9.027, 0.869, 16.375], [1.985, 9.241, 23.934], [7.536, 9.823, 17.746], [5.853, 4.992, 20.128], [0.235, 6.66, 22.833], [7.241, 5.283, 24.313], [8.98, 10.5, 22.358], [8.906, 2.179, 20.327], [8.958, 5.528, 20.019], [0.237, 8.089, 24.361], [5.096, 6.943, 17.791], [8.82, 8.135, 12.939], [6.978, 7.441, 16.43], [7.728, 1.071, 13.806], [8.703, 8.277, 14.386], [2.286, 5.625, 14.336], [0.629, 3.018, 17.362], [6.884, 2.286, 13.914], [8.145, 0.708, 17.617], [1.76, 5.567, 15.72], [8.569, 10.223, 14.915], [5.151, 9.974, 12.446], [6.795, 2.954, 15.256], [7.248, 3.402, 12.818], [3.56, 6.86, 13.972], [1.964, 0.48, 15.974], [5.604, 6.747, 16.274], [5.403, 1.948, 13.435], [8.81, 3.9, 16.899], [10.266, 4.244, 17.084], [1.445, 6.937, 16.307], [4.7, 7.353, 15.272], [2.651, 4.722, 16.665], [7.146, 6.567, 20.633]]}, "run_times": ["melt and quench of 2 cells with the learned potential PET-MAD, 64 runs (168 atoms): 2,181 to 4,657 s each on 4 vCPUs (AMD EPYC, Intel Xeon).", "r²SCAN relaxation, 128 runs (168 atoms): 106 to 568 s each on 16 vCPUs (AMD EPYC, Intel Xeon).", "HSE06 single point, 4 runs (168 atoms): 390 to 736 s each on 16 vCPUs (AMD EPYC, Intel Xeon)."]}